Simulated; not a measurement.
{"step": "CH2CH* → CH2C* + H*", "face": "η₂-CuAl(001)", "about": "Part of a network of reactions for the thermal atomic layer deposition of CuAl on itself. The slab was cut from the crystal at rev-vdW-DF2's lattice (a = 12.064, b = 4.085, c = 6.914 Å), and is 11.3 Å thick, with its lowest 70% of atoms held and Al and Cu outermost. That cell is monoclinic, with β = 124.9°. In rev-vdW-DF2 it had the lowest surface energy of 43 endings of 6 low-index faces that aren't polar, each in its smallest cell, at chemical potentials midway between those of the film's equilibria with its two neighbouring solids. In rev-vdW-DF2's tests of this slab with Cl, CO and an adatom, a finer k-mesh than the energies' moved an energy of adsorption by up to 0.02 eV (1.6%), a wider cell (where the site was the same) by 0.01 eV (1.1%), and more held layers by 0.05 eV (3.6%), where the percentages are of those energies' mean size. The film is taken to be this form of the crystal, though it may grow in another, or be amorphous.", "method": "Plane-wave PAW DFT in our DFT code. rev-vdW-DF2 made the structures and vibrations, from starts that learned potentials proposed, and r²SCAN+rVV10, optB88-vdW and RPBE are single points on those structures. optB88-vdW is close kin to rev-vdW-DF2, so their agreement shows little, and RPBE has no dispersion, so it binds large fragments too weakly. A star marks what is adsorbed. Each fragment is alone in its cell on a clean face, where a film that grows is crowded and rough. Energies are electronic, with no zero-point energy unless they say so. The slab is Al60Cu55, with its lowest 80 atoms held, in a cell of 1.23 nm² by 27.5 Å, with a dipole correction. Its k-mesh is 2×2 shifted for structures and 3×3 shifted for energies, which are extrapolated from a Gaussian smearing of 0.2 eV. Each energy had a search for lower electronic states. rev-vdW-DF2's also tested for a magnet, and the other methods have spin only where it found one. Wavenumbers are with the slab held still, so by the reduced mass the stretch of a bond to one of its atoms is too low, by up to about half where that atom is much the lighter. Reactants and products are each at their lowest found, and apart, from runs that aren't among those timed here. Atoms count as bonded within 1.22 times the sum of their covalent radii plus 0.1 Å, and hollows of different stacking aren't told apart.", "search": "The learned potential PET-MAD began 18 scans and 40 guesses with the bonds half made, and refined the lowest, which it also tried at 24 other places. Another learned potential climbed from 32 copies of the lowest tops. DFT tried 4 of the lowest paths, and a lower one may exist. Moves between sites and conformers are taken to be faster than the step. One calculator jumped between all these structures, which is the likely cause of any warning on its trajectory's energy.", "known_errors": ["Against 15 barriers of small molecules on Ru, Rh, Ir and NiAl, derived from measurements (three are those of functionals that match molecular beams, one of them RPBE), the mean absolute error was 0.41 eV (46% of the mean size) in rev-vdW-DF2, 0.50 (55%) in r²SCAN+rVV10, 0.35 (39%) in optB88-vdW and 0.16 (18%) in RPBE. On average rev-vdW-DF2 put the 7 from the gas 0.56 eV (77%) too low, the 5 splittings on the surface 0.29 eV (31%) too low and the 3 recombinations 0.28 eV (22%) too high. In rev-vdW-DF2, 29 differences between them of over 0.2 eV (0.87 on average) were 58% off, and 86% had the right sign. So rev-vdW-DF2 missed our pass mark (0.2 eV and 25%, with differences under 50% off and 85% right in sign). RPBE met it. Trends between faces are barely tested. No measured case had a halogen, a precursor or a large ligand, or was on Mo or a silicide.", "A random 162 steps were searched again on PET-MAD alone, about three times as hard and from another seed. In rev-vdW-DF2 its top was over 0.1 eV lower (about 14% of a typical barrier) in 24, and that much higher in 11. Only 10 of the lower ones were converged saddles that lead to the products, and those were at most 0.5 eV lower.", "As a test of the program alone, VASP made r²SCAN+rVV10 single points on the same structures for 1099 steps of smaller fragments without spin. Its barriers differed from our DFT code's by a mean 0.004 eV (0.6% of their mean size), and by at most 0.03."], "outcome": "The top is a saddle that was converged on DFT's forces, with a negative curvature along its mode. DFT relaxations from its two sides gave the structures before and after it. Those could stop at 0.05 eV/Å, so either may be a shelf and no true minimum.", "top_above_the_reactants_eV": {"rev-vdW-DF2": 1.45, "r²SCAN+rVV10": 1.36, "optB88-vdW": 1.52, "RPBE": 1.59, "range": "0.23 eV, 16% of their mean size (0.16 eV without RPBE)"}, "reaction_energy_eV": {"rev-vdW-DF2": 0.62, "r²SCAN+rVV10": 0.68, "optB88-vdW": 0.55, "RPBE": 0.5, "range": "0.18 eV, 31% of their mean size (0.13 eV without RPBE)", "signs": "agree"}, "rates": {"about": "By transition-state theory, at kT/h over the highest in free energy of the top and the two sides, with no tunnelling, diffusion or count of equivalent paths. Where two fragments meet, a constant is per site, and is to be multiplied by both coverages. The adsorbate's atoms vibrate harmonically on a rigid slab, with imaginary modes and those under 50 cm⁻¹ raised to that, which understates the entropy of what is loosely bound.", "°C": [200, 300, 400], "forward": {"rev-vdW-DF2_zero_point_change_to_the_top_eV": -0.15, "rev-vdW-DF2_prefactor_over_the_top_at_300_°C_per_s": "1.6e+13", "log10_rate_constant_per_s": {"rev-vdW-DF2": [-0.7, 1.8, 3.5], "r²SCAN+rVV10": [0.3, 2.6, 4.3], "optB88-vdW": [-1.5, 1.2, 3.0], "RPBE": [-2.2, 0.5, 2.5], "range": [2.5, 2.1, 1.8], "range_without_RPBE": [1.8, 1.4, 1.3]}}, "backward": {"rev-vdW-DF2_zero_point_change_to_the_top_eV": -0.04, "rev-vdW-DF2_prefactor_over_the_top_at_300_°C_per_s": "1.9e+12", "log10_rate_constant_per_s": {"rev-vdW-DF2": [3.9, 5.4, 6.4], "r²SCAN+rVV10": [5.5, 6.7, 7.5], "optB88-vdW": [2.4, 4.1, 5.4], "RPBE": [1.0, 3.0, 4.4], "range": [4.5, 3.7, 3.1], "range_without_RPBE": [3.1, 2.6, 2.1]}}}, "in_rev-vdW-DF2": {"apart": {"CH2CH*": "C to 2 Al; C to 1 Al", "CH2C*": "C to 2 Al", "H*": "H to 1 Al"}, "along_the_path": {"before": {"eV_against_the_top_on_the_structures_mesh": -1.34, "parting_C1–H2_Å": 1.11, "bonded": "C to 2 Al; C to 1 Al"}, "top": {"eV_against_the_top_on_the_structures_mesh": 0.0, "parting_C1–H2_Å": 1.89, "bonded": "C to 3 Al and 1 Cu; H to 1 Al; C to 1 Al"}, "after": {"eV_against_the_top_on_the_structures_mesh": -0.23, "parting_C1–H2_Å": 2.86, "bonded": "C to 2 Al and 1 Cu; H to 1 Al; C to 1 Al"}}, "at_the_top": {"bonds_to_the_slab_Å": {"C1–Al(s)": [2.0, 2.4, 2.43], "C1–Cu(s)": [2.13], "H2–Al(s)": [1.66], "C3–Al(s)": [2.08]}, "own_bonds_Å": {"C1–C3": 1.45, "C3–H4": 1.1, "C3–H5": 1.1}, "bader_charge_e": -2.01, "bader_charges_e": {"C1": -1.0, "H2": -0.55, "C3": -0.5, "H4": 0.02, "H5": 0.02}, "work_function_eV": {"clean": 4.09, "with_it": 4.16}, "d_band_centre_of_the_bonded_atoms_when_clean_eV": -3.91, "largest_move_of_a_slab_atom_Å": 0.47, "wavenumbers_cm-1": "673i 176 263 323 390 436 563 610 855 1012 1131 1399 1595 2931 2993", "structure_Å": "C1 0.00 0.00 0.85; H2 -1.40 1.04 1.58; C3 1.08 -0.02 1.81; H4 1.45 0.93 2.22; H5 1.06 -0.82 2.57; Cu(s) 0.17 0.40 -1.23; Al(s) 2.32 -0.11 0.14; Al(s) -1.27 1.93 0.19; Al(s) -1.03 -1.57 0.15"}}, "run_times": ["a search for a fragment's poses with the learned potential PET-MAD (120 atoms): 179 s on 16 vCPUs (Intel Xeon).", "a search for a step's saddles with the learned potential PET-MAD (120 atoms): 1,133 s on 16 vCPUs (AMD EPYC).", "rev-vdW-DF2 search for a saddle and its ends in our DFT code, with the learned potential PET-MAD choosing the steps, 2 runs (120 atoms): 676 to 2,289 s each on 16 vCPUs (AMD EPYC, Intel Xeon).", "rev-vdW-DF2 relaxation of a slab in our DFT code (115 atoms): 109 s on 16 vCPUs (Intel Xeon).", "rev-vdW-DF2 single point on a slab in our DFT code, with a search for lower electronic states, 3 runs (115 to 120 atoms): 61 to 735 s each on 16 vCPUs (Intel Xeon).", "r²SCAN+rVV10 single point on a slab in our DFT code, with a search for lower electronic states, 2 runs (115 to 120 atoms): 171 to 231 s each on 16 vCPUs (AMD EPYC, Intel Xeon).", "optB88-vdW single point on a slab in our DFT code, with a search for lower electronic states, 2 runs (115 to 120 atoms): 129 to 266 s each on 16 vCPUs (Intel Xeon).", "RPBE single point on a slab in our DFT code, with a search for lower electronic states, 2 runs (115 to 120 atoms): 43 to 95 s each on 16 vCPUs (AMD EPYC, Intel Xeon).", "searches for saddles and their ends with a learned potential, and not DFT (120 atoms): 8 s on one shared H100.", "rev-vdW-DF2 force constants of an adsorbate by finite differences in our DFT code (120 atoms): 742 s on 16 vCPUs (Intel Xeon)."]}